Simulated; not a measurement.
{"formula": "PdCuAuIn", "space_group": "F-43m", "property": "relaxed structure and formation energy", "method": {"name": "r²SCAN", "program": "dft", "known_error": "On alloys and other crystals with few anions or none in our tests, it missed measured formation enthalpies by 0.05 eV per atom and volumes by 1.5% on average. Its competing phases and elements may have used any of our builds. Put on one zero, their energies agreed within 0.13 meV per atom in nine of ten, but about one magnetic run in fifty ended in another state."}, "notes": ["A learned potential took the relaxation's first steps, and DFT finished it. No distortion of lower symmetry was looked for, except any that an order of spins or orbitals brings, so the crystal may be unstable against one.", "The values with spin–orbit coupling rest on a further run, with no atom moved. All the others leave it out.", "The hull is built from a list of measured and predicted phases of these elements, in the same method. Most of those were relaxed by a learned potential and then loosely by DFT, which in a few left the potential's cell as it was.", "In our tests the cohesive energies of 22 transition metals missed by 0.4 eV per atom on average, and a compound carries its elements' errors in proportion.", "The states at the Fermi level are averaged over about 0.1 eV.", "The formation energy is relative to fcc Pd (ferromagnetic in r²SCAN, unlike the real metal; the moments lower that metal by about 10 meV per Pd atom), fcc Cu, fcc Au and tetragonal In.", "Our list of phases has no other structure of this formula, so none was compared."], "values": {"formation_energy_eV_per_atom": -0.262, "energy_above_hull_meV_per_atom": 53, "cohesive_energy_eV_per_atom": 3.72, "band_gap_eV": 0.0, "states_at_fermi_level_per_eV_per_atom": 0.32, "unenhanced_sommerfeld_coefficient_mJ_per_K2_per_mol_of_atoms": 0.75, "density_g_per_cm3": 12.44, "volume_Å3_per_atom": 16.08, "magnetic_order": "none", "formation_energy_with_spin_orbit_eV_per_atom": -0.267, "band_gap_with_spin_orbit_eV": 0.0, "states_at_fermi_level_with_spin_orbit_per_eV_per_atom": 0.32, "dimensions_of_bonding": 3, "is_polar": false, "nearest_neighbours_Å": {"Cu–Au": 2.75, "Pd–Cu": 2.75, "Pd–In": 2.75}, "neighbours": {"Pd": "4 Cu at 2.75 Å, 4 In at 2.75 Å and 6 Au at 3.18 Å", "Cu": "4 Pd at 2.75 Å, 4 Au at 2.75 Å and 6 In at 3.18 Å", "Au": "4 Cu at 2.75 Å, 4 In at 2.75 Å and 6 Pd at 3.18 Å", "In": "4 Pd at 2.75 Å, 4 Au at 2.75 Å and 6 Cu at 3.18 Å"}, "lowest_mixture_of_other_formulas": [{"formula": "Pd2AuIn", "space_group": "P4/mmm", "share_of_atoms": 0.389, "formation_energy_eV_per_atom": -0.478, "structure_is_from": "OQMD"}, {"formula": "Cu3Au", "space_group": "Pm-3m", "share_of_atoms": 0.333, "formation_energy_eV_per_atom": -0.041, "structure_is_from": "the Materials Project"}, {"formula": "AuIn", "space_group": "Cmcm", "share_of_atoms": 0.139, "formation_energy_eV_per_atom": -0.28, "structure_is_from": "our own calculations"}, {"formula": "Pd2In3", "space_group": "P-3m1", "share_of_atoms": 0.139, "formation_energy_eV_per_atom": -0.556, "structure_is_from": "the Materials Project"}], "energy_above_that_mixture_meV_per_atom": 53}, "structure": {"cell": {"a": 6.361}, "sites": [["Pd", "4a", 0, 0, 0], ["Cu", "4c", 0.25, 0.25, 0.25], ["Au", "4b", 0.5, 0.5, 0.5], ["In", "4d", 0.75, 0.75, 0.75]], "relaxed_in": "r²SCAN", "before_relaxation": {"source": "a calculated one from the Alexandria database", "space_group": "F-43m", "cell": {"a": 6.442}, "sites": [["Pd", "4a", 0, 0, 0], ["Cu", "4c", 0.25, 0.25, 0.25], ["Au", "4b", 0.5, 0.5, 0.5], ["In", "4d", 0.75, 0.75, 0.75]]}}, "notes_on_the_results": {"notes": ["No lower state came from starting with parallel spins."]}, "run_times": {"relaxation_and_ground_state": ["The learned potential PET-MAD, first guess at the structure, which DFT may not use (4 atoms): 9 s on 4 vCPUs (Intel Xeon).", "r²SCAN single point, 4 runs (4 atoms): from 7 s (8×8×8 k-mesh, light settings) to 13 s (8×8×8 k-mesh, spin-polarised, light settings) on 4 vCPUs (Intel Xeon), summing to 36 s.", "r²SCAN relaxation, 2 runs (4 atoms): 9 s (9×9×9 k-mesh, 5 steps) and 23 s (15×15×15 k-mesh, 4 steps) on 4 vCPUs (Intel Xeon).", "r²SCAN single point with band energies (4 atoms, 9×9×9 k-mesh, bands at 132 k-points): 31 s on 4 vCPUs (Intel Xeon).", "r²SCAN single point with density of states (4 atoms, 13×13×13 k-mesh): 19 s on 4 vCPUs (Intel Xeon).", "r²SCAN+SOC single point with density of states (4 atoms, 13×13×13 k-mesh): 21 s on 16 vCPUs (Intel Xeon).", "Together these used 14 vCPU-minutes."]}}